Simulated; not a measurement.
{"formula": "RuRh3Zn2", "space_group": "P4/mmm", "property": "plasma frequency and Fermi velocity", "method": {"name": "r²SCAN", "program": "The DFT code and BoltzTraP2 26.3.1", "known_error": "In our tests on 28 metals, its plasma frequencies missed the measured ones by 13% in the median and were mostly too high, most of all in the magnets Fe and FeSn, at 1.7 and 2.6 times the measured."}, "notes": ["BoltzTraP2 interpolated the bands from 598 irreducible k-points. The sums over the Fermi surface are at 300 K, without spin–orbit coupling. The plasma frequency is Drude's, unscreened. All electrons are taken to have one mean free path λ, which isn't calculated. Correlations that make electrons heavier are left out."], "values": {"plasma_frequency_eV": 5.49, "rms_fermi_velocity_1e5_m_per_s": 5.14, "resistivity_times_mean_free_path_1e-16_ohm_m2": 8.87, "lowest_plasma_frequency_eV": 3.86, "highest_plasma_frequency_eV": 6.15, "resistivity_times_mean_free_path_along_best_axis_1e-16_ohm_m2": 7.08, "resistivity_times_mean_free_path_along_worst_axis_1e-16_ohm_m2": 17.9}, "structure": {"cell": {"a": 2.775, "c": 10.466}, "sites": [["Ru", "1a", 0, 0, 0], ["Rh", "1d", 0.5, 0.5, 0.5], ["Rh", "2h", 0.5, 0.5, 0.1713], ["Zn", "2g", 0, 0, 0.339]], "relaxed_in": "r²SCAN", "starting_structure": "a calculated one from the Alexandria database"}, "ground_state": {"method": "r²SCAN", "program": "dft", "energy_above_hull_meV_per_atom": 64, "magnetic_order": "none"}, "notes_on_the_results": {"notes": ["The plasma frequency is 6.15 eV in the ab plane and 3.86 along c, with a root mean square of 5.49. On their own k-mesh, these sums have 0.59 states per eV and atom at the Fermi level.", "The resistivity times λ is 7.08 × 10⁻¹⁶ Ω m² in the ab plane and 17.9 along c, with a harmonic mean of 8.87."]}, "run_times": {"this_property": ["r²SCAN single point with band energies, 4 runs (6 atoms, 588 k-points): from 10 s (bands at 98 k-points) to 20 s (bands at 320 k-points) on 4 vCPUs (AMD EPYC), summing to 64 s.", "r²SCAN single point with band energies (6 atoms, 588 k-points, bands at 598 k-points): 8 s on 16 vCPUs (AMD EPYC).", "BoltzTraP2, band interpolation and Boltzmann transport, 3 runs (6 atoms, 10 bands): from 6 s (98 irreducible k-points) to 10 s (598 irreducible k-points) on 4 vCPUs (Intel Xeon), summing to 25 s.", "Together these used 8.1 vCPU-minutes."]}}